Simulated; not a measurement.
{"formula": "Bi2V3(PO4)6", "space_group": "P1", "property": "band gap", "method": {"name": "HSE06, without phonons or spin–orbit coupling, but for the values that name the coupling", "program": "dft", "known_error": "In our tests on seven magnetic oxides of Ti or V, HSE06's gap was 0.9 to 2.2 eV wider than the measured one."}, "notes": ["The least direct gap is taken within one spin.", "HSE06 can hold up moments and open a false gap in a compound that is really a metal, as many with one d electron or a mixed valence are.", "That is with the moments along c, and is only an estimate, since a magnet's band edges may be other states in the two methods.", "Coordinates of k are in the reciprocal axes of the conventional cell.", "The remaining notes are on the crystal's structure and ground state.", "r²SCAN+U can choose the wrong magnetic order, or give one to a crystal that really has none.", "With a U, an order of the d orbitals can distort a crystal far more than it really does."], "caution": "The crystal's structure or ground state is in some doubt; see the notes after the results.", "values": {"band_gap_eV": 1.97, "gap_type": "indirect, but nearly direct", "valence_top_at": "Γ", "conduction_bottom_at": "zone-boundary point k = (0.5, 0, 0)", "least_direct_gap_eV": 1.98, "least_direct_gap_at": "Γ", "band_gap_with_spin_orbit_eV": 1.97, "sizes_of_the_largest_moments_within_atomic_spheres_μB": {"V": 1.51}}, "structure": {"cell": {"a": 8.376, "b": 8.407, "c": 8.899, "alpha": 62.23, "beta": 62.16, "gamma": 60.17}, "sites": [["Bi", "1a", 0, 0, 0], ["Bi", "1a", 0.4805, 0.4729, 0.5691], ["V", "1a", 0.1564, 0.1446, 0.5477], ["V", "1a", 0.6448, 0.6329, 0.083], ["V", "1a", 0.842, 0.836, 0.4798], ["P", "1a", 0.0192, 0.4528, 0.7627], ["P", "1a", 0.2285, 0.9282, 0.2634], ["P", "1a", 0.4601, 0.7545, 0.769], ["P", "1a", 0.5787, 0.2228, 0.263], ["P", "1a", 0.7615, 0.0124, 0.7667], ["P", "1a", 0.9431, 0.5786, 0.2568], ["O", "1a", 0.022, 0.3955, 0.3912], ["O", "1a", 0.0807, 0.6579, 0.085], ["O", "1a", 0.094, 0.8073, 0.3446], ["O", "1a", 0.1003, 0.2488, 0.7469], ["O", "1a", 0.1845, 0.0125, 0.4028], ["O", "1a", 0.1862, 0.5078, 0.7264], ["O", "1a", 0.1911, 0.0642, 0.0879], ["O", "1a", 0.2547, 0.8933, 0.761], ["O", "1a", 0.3979, 0.1818, 0.4017], ["O", "1a", 0.4337, 0.7754, 0.2465], ["O", "1a", 0.4853, 0.7087, 0.9469], ["O", "1a", 0.5115, 0.5689, 0.7371], ["O", "1a", 0.5452, 0.4275, 0.248], ["O", "1a", 0.5777, 0.1778, 0.7273], ["O", "1a", 0.5898, 0.8678, 0.6217], ["O", "1a", 0.6499, 0.186, 0.0885], ["O", "1a", 0.716, 0.8652, 0.9472], ["O", "1a", 0.752, 0.0887, 0.3454], ["O", "1a", 0.7935, 0.5494, 0.2229], ["O", "1a", 0.8109, 0.748, 0.3424], ["O", "1a", 0.8699, 0.4629, 0.9437], ["O", "1a", 0.8754, 0.909, 0.6232], ["O", "1a", 0.9025, 0.0916, 0.7506], ["O", "1a", 0.9175, 0.5839, 0.6189]], "relaxed_in": "r²SCAN+U (U = 1 eV on V)", "starting_structure": "a calculated one from the Alexandria database"}, "ground_state": {"method": "r²SCAN+U", "program": "dft", "energy_above_hull_meV_per_atom": 68, "band_gap_eV": 0.85, "band_gap_with_spin_orbit_eV": 0.84, "magnetic_order": "ferromagnetic", "kind_of_order_is_decided_in_this_method": false}, "notes_on_the_results": {"notes": ["Both edges belong to the majority spin.", "Spin–orbit coupling doesn't change the gap in r²SCAN+U on this structure, and so is taken not to change HSE06's.", "The coupling changes the ground state's gap by at most a third, and on average narrows its direct gaps by under a third of the least one, so the bands are taken not to be inverted by it.", "The remaining notes are on the crystal's structure and ground state.", "The crystal's relaxation began in space group R3 with 35 atoms in the primitive cell, and didn't keep that symmetry.", "The magnetic order is undecided, since the lowest states are too close to rank with confidence.", "The gap depends on the order: in r²SCAN+U and on the same k-points, another state, with opposed spins and no net moment, has a gap that is 0.06 eV wider."]}, "run_times": {"this_property": ["HSE06 single point with band energies (35 atoms, 3×3×3 k-mesh, bands at 12 k-points, spin-polarised): 3.0 min on 32 vCPUs (AMD EPYC)."]}}